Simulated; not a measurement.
{"formula": "Rh3ZnIn3", "space_group": "R-3m", "property": "surface energy and work function", "of": {"face": "(0 1 -1 2)", "termination": "half a plane of Rh2In2, with RhZnIn at 1.29 Å beneath it as cut"}, "method": {"name": "r²SCAN on a slab", "program": "dft", "known_error": "In our r²SCAN tests, work functions were 0.2 eV too low on average and up to 0.7 (37 faces of 16 crystals), and five elements' mean surface energies within 21% of measurement; compounds' are untested."}, "notes": ["The surface stress is rough: in our test on one face of a metal, it went from 0.8 to 1.9 N/m with the mesh and the thickness.", "The cut leaves half of one plane on each side, and a face that ends in a whole plane can have very different values.", "The slab is bare and stoichiometric. A learned potential (PET-OMat) chose its cut and starting positions, from which r²SCAN relaxed it. A reconstruction may have been missed, and no other thickness was tried."], "caution": "Some of these results are doubtful; see the notes after them.", "structure": {"cell": {"a": 8.815, "c": 5.479}, "sites": [["Rh", "9d", 0.5, 0, 0.5], ["Zn", "3a", 0, 0, 0], ["In", "9e", 0.5, 0, 0]], "relaxed_in": "r²SCAN", "starting_structure": "a calculated one from the Alexandria database", "slab": {"atoms": 28, "thickness_A": 10.3, "surface_cell": {"a": 5.41, "b": 8.81, "gamma": 90.0}}}, "values": {"surface_energy_J_per_m2": 1.32, "work_function_eV": 4.51, "tensile_surface_stress_averaged_over_directions_N_per_m": 2.0, "outer_atoms_move_out_from_slab_middle_A": {"Rh": -0.34, "In": 0.18}}, "ground_state": {"method": "r²SCAN", "program": "dft", "energy_above_hull_meV_per_atom": 38, "magnetic_order": "ferromagnetic"}, "notes_on_the_results": {"notes": ["The slab loses the crystal's weak moments, of up to 0.16 μB, so its energy is counted from the crystal without them. A run can lose moments even where they would lower its energy, so a slab with moments may be lower.", "The cut breaks 21.0 Rh–In (2.70 to 2.74 Å), 8.4 In–In (3.13 Å), 8.4 Rh–Rh (3.13 Å), 8.4 Zn–In (3.13 Å) and 4.2 Rh–Zn (2.70 Å) bonds per nm², for the two new faces together.", "Another cut of this face gives 1.32 J/m², as the mean of its two sides.", "Another cut of this face gives 1.3 J/m².", "The remaining notes are on the crystal's structure and ground state.", "DFT often gives a metal weak moments that the real one lacks, so this one's may not be real."]}, "run_times": {"this_property": ["The learned potential PET-OMat, first guess at the structure, which DFT may not use (7 atoms): 15 s on 4 vCPUs (AMD EPYC).", "The learned potential PET-OMat, screening and relaxations of candidate slabs, 3 runs (at most 96 atoms): from 40 s (1 face) to 2.7 min (12 faces) on 16 vCPUs (AMD EPYC), summing to 4.1 min.", "r²SCAN relaxation in a fixed cell, 10 runs (spin-polarised, cell with vacuum): from 47 s (21 atoms, 49 k-points, 5 steps) to 3.8 min (56 atoms, 21 k-points, 4 steps) on 16 vCPUs, summing to 18 min.", "r²SCAN single point, 10 runs: from 20 s (7 atoms, 1,500 k-points, spin-polarised) to 4.8 min (56 atoms, 40 k-points, cell with vacuum) on 16 vCPUs, summing to 17 min.", "r²SCAN single point, 3 runs (7 atoms): from 77 s (1,500 k-points) to 2.7 min (1,820 k-points) on 4 vCPUs (Intel Xeon), summing to 6.2 min.", "Together these used 11 vCPU-hours.", "These runs were for 5 cuts of its faces together."]}}